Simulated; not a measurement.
{"formula": "Ge5Te4Se", "space_group": "C2/m", "property": "band gap under pressure", "method": {"name": "r²SCAN+rVV10, from cells of slightly less and more volume with the shape and atoms relaxed, at 0 K", "program": "dft", "known_error": "In our tests of r²SCAN on nine mostly stiff crystals without moments, the gap's dE/d ln V was on average 1.0 eV from the measured one and its dE/dP 7 meV per GPa, though a soft crystal's error per GPa can be many times that."}, "notes": ["The remaining notes are on the crystal's structure and ground state.", "With spin–orbit coupling a gap in r²SCAN+rVV10 is usually too narrow, so it needn't be nearer the real one than the gap without."], "caution": "Some of these results are doubtful; see the notes after them.", "values": {"gap_slope_with_pressure_meV_per_GPa": -76.0, "gap_slope_with_log_volume_eV": 4.3, "least_direct_gap_slope_with_log_volume_eV": 4.3, "hydrostatic_bulk_modulus_GPa": 56.6}, "measured": ["Measured on Ge5Te4Se (alloy, R3m): bulk modulus 45 GPa (synchrotron powder XRD in a diamond anvil cell)."], "structure": {"cell": {"a": 13.752, "b": 4.152, "c": 10.154, "beta": 119.47}, "sites": [["Ge", "2a", 0, 0, 0], ["Ge", "4i", 0.1961, 0, 0.7915], ["Ge", "4i", 0.4053, 0, 0.5943], ["Te", "4i", 0.1962, 0, 0.3038], ["Te", "4i", 0.3963, 0, 0.0964], ["Se", "2c", 0, 0, 0.5]], "relaxed_in": "r²SCAN+rVV10", "starting_structure": "a calculated one from the Alexandria database"}, "ground_state": {"method": "r²SCAN+rVV10", "program": "dft", "energy_above_hull_meV_per_atom": 61, "band_gap_eV": 0.13, "band_gap_with_spin_orbit_eV": 0.0, "magnetic_order": "none"}, "notes_on_the_results": {"notes": ["With 1% less and more volume (steps of 0.01 in ln V), and the shape and atoms relaxed, the pressure changes by +0.58 and −0.55 GPa, which is a bulk modulus of 56.6 GPa. Each 1% of volume changes a by 0.33%, b by 0.33% and c by 0.34%, and the angles too.", "The r²SCAN+rVV10 gap changes by −43 meV when squeezed and by +43 meV when stretched, so dE/d ln V is 4.30 eV and dE/dP is −76.0 meV per GPa.", "The gap stays direct, so the least direct gap has nearly the same slope.", "Spin–orbit coupling closes the gap in r²SCAN+rVV10, so these values, which leave it out, may be far off.", "The remaining notes are on the crystal's structure and ground state.", "In r²SCAN+rVV10, a gap as narrow as this crystal's is often half the real one, or less."]}, "run_times": {"this_property": ["r²SCAN+rVV10 relaxation in a fixed cell, 7 runs (10 atoms, 144 k-points): from 8 s (1 step) to 19 s (5 steps) on 16 vCPUs (AMD EPYC), summing to 91 s.", "r²SCAN+rVV10 single point with band energies, 3 runs (10 atoms, 108 k-points): from 15 s to 18 s (both of those: bands at 157 k-points) on 16 vCPUs (AMD EPYC), summing to 48 s.", "Together these used 37 vCPU-minutes."]}}